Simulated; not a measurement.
{"material": "amorphous Si₅₉Al₄₁ oxynitride with 54% N", "family": "silicate glasses and oxynitrides", "design": {"base": "Si", "second": "Al", "second_percent": 41, "third": null, "third_percent": 0, "fourth": null, "fourth_percent": 0, "nitrogen": 54}, "nominal_atomic_percent": {"Al": 16.99, "N": 31.62, "O": 26.94, "Si": 24.45}, "method": "One cell of this glass, which learned potentials quenched from the melt and DFT then relaxed. One cell's values scatter about the glass's. Springs kept the hot anions from pairing. So fast a quench leaves more disorder than a real glass has, and the composition may really crystallise or unmix. VASP then calculated the cells in r²SCAN+rVV10 at one k-point, without spin. A cell counts as relaxed if no force is over 0.15 eV/Å. A learned potential proposes how the ions follow a strain or a field, and directions in which it slides are pinned. That can leave one cell's modulus a fifth too high. The moduli are Voigt's averages, an upper bound. Neighbours are counted within 1.32 times the cation's usual distance to its three nearest anions, and their means are over the cations. The mean bond length averages each kind of bond's median. The formation energy is from the elements' crystals and molecules, whose runs had their own cutoff and k-meshes, with no correction. The electrons' responses are plain r²SCAN's. The spectrum is of independent electrons on a finer mesh, with the empty bands raised by HSE06's shift. Tauc's line is fitted where α is 30,000 to 200,000 per cm, and no gap is given where it ends well below the cells' lowest transitions. The index is at 633 nm, from ε∞ in a finite field, with that spectrum's dispersion.", "check_against_measurements": {"summary": "Against measurements on dense films and bulk glasses of oxides and oxynitrides, this method's mean error, and its root-mean-square error in a change, were: density 1% low and 5% (45 cases); Young's modulus 18% low and 21% (29 cases); index 1% high and 3% (34 cases); dielectric constant κ 3% low and 37% (76 cases); Tauc gap 13% low and 23% (31 cases, and 1 with no value). Over amorphous materials of all sorts, they were 1% high and 2% for 50 bond lengths, and 1% high and 13% for 53 coordination numbers. No formation energy or thermal conductivity was compared.", "properties": {"density": {"bar": "met", "least_change_taken_as_resolved": "12%"}, "Young's modulus": {"bar": "missed, with an error in a change of 21% (23% among films), against a bar of 11% and 64% for predicting no change", "least_change_taken_as_resolved": "26%"}, "refractive index": {"bar": "missed, with an error in a change of 4.1% among films, against a bar of 3.5% and 19% for predicting no change", "least_change_taken_as_resolved": "7%"}, "dielectric constant κ": {"bar": "missed, with an error in a change of 37% (45% among films), against a bar of 15% and 90% for predicting no change", "least_change_taken_as_resolved": "45%"}, "Tauc gap": {"bar": "missed, with an error in a change of 23%, against a bar of 9% and 39% for predicting no change", "least_change_taken_as_resolved": "26%"}, "mean bond length": {"bar": "missed, with an error in a change of 2.7% among films, against a bar of 2% and 22% for predicting no change", "least_change_taken_as_resolved": "4%"}, "mean coordination number": {"bar": "missed, with an error in a change of 13% (15% among films), against a bar of 10% and 69% for predicting no change", "least_change_taken_as_resolved": "17%"}}}, "atoms_in_the_cell": {"Al": 17, "N": 31, "O": 27, "Si": 24}, "density_g_per_cm3": 3.092, "youngs_modulus_gpa": 189.267, "mean_coordination": 4.073, "mean_bond_length_angstrom": 1.769, "formation_energy_ev_per_atom": -1.977, "static_dielectric_constant": 8.831, "refractive_index": 1.874, "tauc_gap_ev": 5.094, "bulk_modulus_gpa": 125.597, "shear_modulus_gpa": 75.777, "electronic_dielectric_constant": 3.433, "hse06_gap_between_levels_at_gamma_ev": 3.945, "failures": [], "structure_from_the_learned_potential": {"cubic_cell_side_angstrom": 10.248, "positions_angstrom": {"Al": [[10.224, 6.492, 3.192], [1.552, 6.989, 5.905], [2.365, 7.081, 0.979], [0.011, 6.092, 10.237], [8.15, 5.101, 1.075], [8.582, 9.174, 8.224], [4.557, 6.273, 6.165], [2.763, 5.172, 8.608], [5.119, 5.491, 0.607], [7.44, 6.472, 8.511], [3.845, 2.48, 9.086], [1.732, 8.995, 3.277], [7.851, 2.404, 4.006], [4.907, 3.383, 3.24], [7.046, 4.682, 5.45], [6.12, 4.032, 8.203], [4.709, 8.617, 1.73]], "N": [[2.598, 0.971, 4.281], [8.517, 1.674, 2.313], [0.661, 1.737, 8.399], [3.862, 2.407, 2.053], [9.905, 5.183, 1.764], [8.651, 3.917, 4.864], [1.008, 5.545, 4.57], [4.545, 9.75, 5.753], [3.34, 9.545, 2.5], [2.941, 3.422, 7.654], [3.315, 3.663, 4.614], [8.116, 9.163, 1.841], [8.702, 7.293, 4.06], [8.732, 5.415, 9.504], [2.378, 4.822, 2.199], [9.897, 7.812, 0.355], [3.872, 4.205, 10.057], [0.702, 3.077, 3.446], [0.168, 9.31, 8.353], [5.821, 7.944, 3.056], [7.556, 8.127, 9.223], [2.88, 1.062, 9.76], [1.972, 8.564, 5.075], [3.733, 6.343, 4.402], [5.287, 4.568, 6.651], [7.494, 6.722, 1.457], [7.238, 0.949, 5.121], [2.16, 8.705, 0.137], [8.034, 0.692, 7.892], [1.394, 2.994, 0.691], [0.965, 2.958, 5.841]], "O": [[5.352, 7.531, 7.096], [10.15, 7.098, 6.469], [5.177, 5.098, 2.444], [3.494, 8.968, 8.227], [1.729, 5.977, 9.847], [2.823, 6.176, 7.07], [0.168, 0.351, 0.512], [5.173, 1.114, 3.619], [8.178, 8.834, 6.41], [6.359, 3.402, 4.173], [0.234, 9.927, 3.052], [2.152, 0.436, 6.783], [4.812, 2.02, 6.097], [5.594, 2.385, 8.67], [5.648, 10.149, 8.126], [9.019, 2.823, 10.009], [4.145, 6.962, 0.988], [1.383, 7.381, 2.498], [7.78, 6.229, 6.699], [7.09, 3.69, 1.178], [7.015, 1.154, 0.074], [0.285, 4.224, 8.086], [9.887, 0.503, 6.066], [7.783, 3.661, 7.777], [6.071, 5.481, 9.259], [6.204, 6.057, 4.76], [4.834, 9.488, 0.236]], "Si": [[6.63, 0.997, 8.743], [8.277, 0.336, 6.255], [7.881, 2.289, 0.857], [0.046, 4.003, 4.811], [5.208, 6.436, 3.554], [2.818, 9.941, 5.482], [9.302, 0.143, 2.112], [0.802, 3.946, 2.005], [1.24, 3.018, 7.467], [5.515, 0.823, 5.197], [0.648, 0.348, 7.375], [3.678, 0.874, 2.902], [7.528, 7.815, 2.845], [0.6, 9.02, 9.958], [1.912, 2.464, 4.502], [4.071, 3.442, 6.22], [2.999, 3.55, 1.161], [4.814, 9.035, 7.301], [2.613, 5.183, 3.903], [8.712, 7.328, 5.806], [9.039, 3.917, 8.771], [1.223, 1.548, 10.027], [3.406, 9.645, 9.737], [8.204, 8.007, 0.526]]}}, "structure_relaxed_by_dft": {"cubic_cell_side_angstrom": 10.239, "positions_angstrom": {"Al": [[10.219, 6.493, 3.192], [1.545, 6.987, 5.909], [2.362, 7.074, 0.98], [0.01, 6.076, 10.233], [8.134, 5.096, 1.08], [8.576, 9.171, 8.208], [4.57, 6.273, 6.141], [2.748, 5.171, 8.596], [5.103, 5.477, 0.603], [7.419, 6.479, 8.506], [3.846, 2.476, 9.077], [1.738, 8.983, 3.273], [7.854, 2.417, 4.002], [4.912, 3.341, 3.239], [7.04, 4.681, 5.45], [6.117, 4.029, 8.191], [4.706, 8.601, 1.725]], "N": [[2.594, 0.966, 4.281], [8.527, 1.682, 2.318], [0.652, 1.737, 8.39], [3.851, 2.397, 2.042], [9.889, 5.183, 1.765], [8.643, 3.932, 4.862], [1.011, 5.544, 4.569], [4.542, 9.737, 5.743], [3.346, 9.534, 2.504], [2.941, 3.417, 7.644], [3.316, 3.649, 4.609], [8.124, 9.156, 1.845], [8.695, 7.285, 4.054], [8.713, 5.418, 9.503], [2.366, 4.809, 2.197], [9.895, 7.799, 0.352], [3.857, 4.197, 10.042], [0.695, 3.08, 3.452], [0.168, 9.295, 8.331], [5.81, 7.934, 3.053], [7.554, 8.134, 9.215], [2.874, 1.061, 9.743], [1.961, 8.558, 5.075], [3.734, 6.33, 4.392], [5.281, 4.564, 6.642], [7.495, 6.724, 1.456], [7.235, 0.947, 5.098], [2.163, 8.695, 0.135], [8.021, 0.693, 7.874], [1.383, 2.985, 0.695], [0.964, 2.961, 5.841]], "O": [[5.356, 7.522, 7.093], [10.134, 7.073, 6.471], [5.172, 5.077, 2.438], [3.49, 8.951, 8.215], [1.726, 5.968, 9.848], [2.819, 6.164, 7.057], [0.161, 0.347, 0.497], [5.157, 1.152, 3.624], [8.171, 8.828, 6.395], [6.355, 3.405, 4.182], [0.257, 9.936, 3.043], [2.157, 0.449, 6.779], [4.816, 2.013, 6.111], [5.597, 2.387, 8.677], [5.632, 10.152, 8.115], [9.009, 2.825, 10.002], [4.137, 6.946, 1.0], [1.39, 7.373, 2.494], [7.758, 6.225, 6.701], [7.076, 3.683, 1.186], [7.018, 1.146, 0.078], [0.293, 4.228, 8.095], [9.879, 0.507, 6.052], [7.777, 3.668, 7.761], [6.063, 5.473, 9.259], [6.196, 6.051, 4.758], [4.837, 9.475, 0.234]], "Si": [[6.627, 0.994, 8.738], [8.27, 0.34, 6.236], [7.877, 2.286, 0.863], [0.049, 4.007, 4.815], [5.204, 6.42, 3.54], [2.813, 9.931, 5.48], [9.304, 0.149, 2.111], [0.791, 3.942, 2.005], [1.236, 3.017, 7.466], [5.512, 0.822, 5.196], [0.648, 0.349, 7.361], [3.67, 0.873, 2.892], [7.511, 7.812, 2.844], [0.608, 8.995, 9.934], [1.906, 2.457, 4.502], [4.068, 3.434, 6.216], [2.993, 3.544, 1.16], [4.811, 9.027, 7.291], [2.613, 5.173, 3.898], [8.699, 7.315, 5.799], [9.027, 3.926, 8.765], [1.216, 1.546, 10.014], [3.407, 9.637, 9.724], [8.203, 8.004, 0.526]]}}, "run_times": ["melt and quench on the learned potential PET-MAD-S 1.6 (with VASP's single points, to correct its pressure), 6 runs (94 to 99 atoms): 6,907 to 8,104 s each on 4 vCPUs (AMD EPYC).", "r²SCAN+rVV10 relaxation in VASP, 6 runs (94 to 99 atoms): 170 to 372 s each on 16 vCPUs (AMD EPYC, Intel Xeon).", "r²SCAN response to a field in VASP, 4 runs (99 atoms): 734 to 982 s each on 16 vCPUs (AMD EPYC).", "r²SCAN+rVV10 force constants in VASP, 4 runs (99 atoms): 424 to 783 s each on 16 vCPUs (AMD EPYC).", "r²SCAN+rVV10 elastic constants in VASP, 6 runs (94 to 99 atoms): 501 to 1,068 s each on 16 vCPUs (AMD EPYC, Intel Xeon).", "HSE06 levels in VASP, 4 runs (99 atoms): 110 to 130 s each on 16 vCPUs (AMD EPYC).", "r²SCAN optical spectrum in VASP, 4 runs (99 atoms): 496 to 602 s each on 16 vCPUs (AMD EPYC)."]}